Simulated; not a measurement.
{"formula": "Y2AlVO6", "space_group": "P2_1/c", "property": "lattice thermal conductivity", "of": {"temperature_K": 300}, "method": {"name": "the phonons' Boltzmann equation with three-phonon, four-phonon and isotope scattering but none by spins, and wave-like tunnelling between branches, on forces from r²SCAN+U", "program": "The DFT code, phono3py 4.13 and FourPhonon 1.3, with our own scripts for the force constants", "known_error": "Our test against measurement left out runs that failed such a check."}, "notes": ["The crystal is taken as perfectly ordered, and any mixing of its elements on one kind of site, as in a solid solution, would usually lower the conductivity, and greatly if their masses differ widely.", "Wavevectors q are in the reciprocal axes of the conventional cell.", "The remaining notes are on the crystal's structure and ground state.", "In our tests on oxides, the gap in r²SCAN with a U missed measured ones by 0.5 eV on average, and was about as often too wide as too narrow.", "r²SCAN+U can choose the wrong magnetic order, or give one to a crystal that really has none."], "caution": "Some of these results are doubtful; see the notes after them.", "values": {"conductivity_W_per_m_K": null}, "structure": {"cell": {"a": 5.244, "b": 5.482, "c": 9.107, "beta": 124.97}, "sites": [["Y", "4e", 0.2314, 0.0631, 0.749], ["Al", "2a", 0, 0, 0], ["V", "2d", 0.5, 0, 0.5], ["O", "4e", 0.1319, 0.211, 0.4459], ["O", "4e", 0.2475, 0.6963, 0.4502], ["O", "4e", 0.3438, 0.0309, 0.2441]], "relaxed_in": "r²SCAN+U (U = 1 eV on V)", "starting_structure": "a calculated one from the Alexandria database"}, "ground_state": {"method": "r²SCAN+U", "program": "dft", "energy_above_hull_meV_per_atom": 6, "magnetic_order": "antiferromagnetic", "kind_of_order_is_decided_in_this_method": false}, "notes_on_the_results": {"notes": ["The conductivity isn't settled, since the fitted force constants miss the cubic forces by 29.0%, where the limit is 25%. That is a failure of the fit, which in a magnet or a metal can come of the electrons changing their state as the atoms move.", "The solution itself came to 8.25 W/(m K), as a mean over directions. That and the figures below may be far off, and count as no values. The force constants were fitted to the forces in 36 randomly displaced supercells, with Born charges found by perturbation theory with PBEsol+U, on the crystal as relaxed in that, with a U of 2.4 eV on V.", "By direction, the solution came to 8.43 W/(m K) along a, 7.21 along b and 9.06 along c.", "The forces are those of the antiferromagnetic state that was calculated, at 0 K. Its spins or orbitals then have less symmetry than the crystal, so the fit averages the force constants over their domains, and misses the harmonic forces by 0.9%. Heat that the spins carry is left out, and so is their scattering of phonons. That scattering would lower the lattice's part, above all where the spins are disordered. In our test at 300 K, MnF₂, MnO and MnTe, and NiO and Fe₂O₃ with a U, came out at 0.7 to 1.4 times their measured conductivities, but Cr₂O₃ at 3.4 times.", "The heat capacity is 2.91 MJ/(m³ K). In displacements as large as classical thermal motion's, the cubic forces are 13% of the harmonic ones. The strongest bonds set that figure, which says little of a loosely held atom. Over all the modes, most of which carry little heat, the phonons' widths are on average 1.6% of their frequencies. Four-phonon collisions make 2% of the scattering of those that carry the heat.", "Half of the heat is carried by phonons below 73 cm⁻¹, and nine tenths below 237, in a spectrum that reaches 718. Half is carried by free paths of over 62 nm, in modes that hold 0.49% of the heat capacity. Half is carried by phonons that are faster than 4.0 km/s, and half by those that live longer than 11 ps. These medians follow whichever modes still carry the heat, so more scattering can raise them.", "By frequency, in steps of 50 cm⁻¹ from zero, the shares of the heat are 19, 52, 13, 4, 3, 2, 2 and 1%, with 4% above 400. By branch, counted from the lowest at each wavevector, the first 6 carry 21, 29, 29, 2, 1 and 1%, and the other 54 together 17%.", "These are the 8 modes with the largest shares of the heat on this mesh of 315 wavevectors, each with its number of equivalent wavevectors, its frequency, speed and lifetime, and their joint share: branch 3 at q = (1/9, 0, −1/5), ×2, 64 cm⁻¹, 7.6 km/s, 34 ps, 5.2%; branch 3 at q = (1/9, 0, 0), ×2, 66 cm⁻¹, 7.3 km/s, 28 ps, 4.1%; branch 3 at q = (0, 1/7, 0), ×2, 65 cm⁻¹, 7.0 km/s, 23 ps, 3.6%; branch 3 at q = (0, 0, 1/5), ×2, 68 cm⁻¹, 7.3 km/s, 21 ps, 3.1%; branch 2 at q = (0, 1/7, 0), ×2, 43 cm⁻¹, 4.9 km/s, 38 ps, 2.9%; branch 3 at q = (0, 1/7, 1/5), ×4, 99 cm⁻¹, 7.1 km/s, 11 ps, 2.7%; branch 3 at q = (1/9, 1/7, −1/5), ×4, 88 cm⁻¹, 6.9 km/s, 11 ps, 2.5%; branch 2 at q = (1/9, 0, −1/5), ×2, 35 cm⁻¹, 4.3 km/s, 48 ps, 2.4%. The modes nearest Γ also stand for the longer waves that the mesh misses, so their shares, and those of the lowest frequencies, depend on the mesh.", "It would be 2% higher without four-phonon scattering, the same with one isotope of each element, and the same by relaxation times. Tunnelling between modes gives 7% of it, or 0.55 W/(m K), which is left out of the shares of the heat above. Our own correction for the longest sound waves, which phono3py's mesh samples poorly, gives 18% of the conductivity. In grains of 100 nm, whose walls scatter every phonon, it is 5.22 W/(m K), or 63% as much. That includes 0.55 W/(m K) of tunnelling, which was calculated again with the walls' scattering added to the modes' widths. Of the heat in those grains, tunnelling aside, half is carried below 96 cm⁻¹ and nine tenths below 326, and the lowest three branches carry 66%. With tunnelling, the conductivity within such a grain is 5.22 W/(m K) along a, 4.69 along b and 5.65 along c. Tunnelling isn't calculated again for the mean values without four-phonon scattering and with one isotope of each element, but is held at 0.55 W/(m K).", "By the fitted force constants, the lowest optical mode at Γ is 117 cm⁻¹, with 79% of its kinetic energy on Y and 14% on O; and the lowest mode of the waves that double the cell, at q = (0, 0, 1/2), is 87 cm⁻¹, moving the atoms mostly along a, with 59% of its kinetic energy on Y, 23% on O and 12% on V. A mode can be low because its atoms are heavy, so these shares needn't show which atom is held most loosely.", "A separate calculation of its harmonic spectrum, by frozen waves, found no imaginary mode at its own wavevectors.", "The remaining notes are on the crystal's structure and ground state.", "The magnetic order is undecided, since the lowest states are too close to rank with confidence.", "The gap depends on the order: in r²SCAN+U and on the same k-points, another state, with a net moment of 2.0 μB per formula unit, has a gap that is 0.19 eV narrower."]}, "run_times": {"this_property": ["Drawing of randomly displaced supercells: 3 s on 4 vCPUs (AMD EPYC).", "r²SCAN+U single point, 40 runs (spin-polarised): from 2.1 min (160 atoms, 4 k-points) to 27 min (200 atoms, 9 k-points) on 16 vCPUs (AMD EPYC), summing to 4.5 h.", "PBEsol+U single point, 2 runs (40 atoms, 24 k-points, spin-polarised): 34 to 47 s each on 4 vCPUs (AMD EPYC).", "PBEsol+U single point (40 atoms, 96 k-points, spin-polarised): 34 s on 16 vCPUs (AMD EPYC).", "PBEsol+U search for the lowest filling of the orbitals (40 atoms, 6 k-points, spin-polarised, light settings): 4.3 min on 4 vCPUs (AMD EPYC).", "PBEsol+U relaxation (40 atoms, 24 k-points, spin-polarised, 6 steps): 33 s on 16 vCPUs (AMD EPYC).", "PBEsol+U single point with band energies, 3 runs (40 atoms, 96 k-points, spin-polarised): from 47 s (bands at 22 k-points) to 73 s (bands at 69 k-points) on 16 vCPUs (AMD EPYC), summing to 3.1 min.", "PBEsol+U DFPT permittivity and Born charges with their ground state (40 atoms, 36 k-points, 144-point k-mesh for the field's response in a reduced basis, spin-polarised): 12 min on 16 vCPUs (AMD EPYC).", "phono3py and FourPhonon, phonon Boltzmann transport with three-phonon scattering and randomly sampled four-phonon processes, after a fit of force constants to given forces (20 atoms, 315 three-phonon q-points): 6.1 min on 16 vCPUs (AMD EPYC).", "Together these used 78 vCPU-hours."]}}